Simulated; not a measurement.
{"formula": "Y2Pt6B", "space_group": "R-3m", "property": "relaxed structure and formation energy", "method": {"name": "r²SCAN", "program": "our DFT code", "known_error": "On alloys and other crystals with few anions or none in our tests, it missed measured formation enthalpies by 0.05 eV per atom and volumes by 1.5% on average. Its competing phases and elements may have used any of our builds. Put on one zero, their energies agreed within 0.13 meV per atom in nine of ten, but about one magnetic run in fifty ended in another state."}, "notes": ["The values with spin–orbit coupling rest on a further run, with no atom moved. All the others leave it out. In our tests on six compounds, our DFT code and VASP differed by 0.01 eV per atom on average in the coupling's effect on the formation energy.", "The hull is built from a list of measured and predicted phases of these elements, in the same method. Most of those were relaxed by a learned potential and then loosely by DFT, which in a few left the potential's cell as it was.", "In our tests the cohesive energies of 22 transition metals missed by 0.4 eV per atom on average, and a compound carries its elements' errors in proportion.", "The states at the Fermi level are averaged over about 0.1 eV.", "The formation energy is relative to hcp Y (ferromagnetic in r²SCAN, unlike the real metal; the moments lower that metal by about 40 meV per Y atom), fcc Pt and α-rhombohedral B."], "structure": {"cell": {"a": 5.793, "c": 15.197}, "sites": [["Y", "6c", 0, 0, 0.2553], ["Pt", "18h", 0.165, 0.835, 0.5779], ["B", "3a", 0, 0, 0]], "relaxed_in": "r²SCAN", "before_relaxation": {"source": "a calculated one from the Alexandria database", "space_group": "R-3m", "cell": {"a": 5.841, "c": 15.306}, "sites": [["Y", "6c", 0, 0, 0.2553], ["Pt", "18h", 0.1651, 0.8349, 0.5779], ["B", "3a", 0, 0, 0]]}}, "values": {"formation_energy_eV_per_atom": -1.05, "energy_above_hull_meV_per_atom": 0, "cohesive_energy_eV_per_atom": 6.44, "band_gap_eV": 0.0, "states_at_fermi_level_per_eV_per_atom": 0.21, "unenhanced_sommerfeld_coefficient_mJ_per_K2_per_mol_of_atoms": 0.5, "density_g_per_cm3": 15.33, "volume_Å3_per_atom": 16.36, "magnetic_order": "none", "formation_energy_with_spin_orbit_eV_per_atom": -1.003, "band_gap_with_spin_orbit_eV": 0.0, "states_at_fermi_level_with_spin_orbit_per_eV_per_atom": 0.25, "dimensions_of_bonding": 3, "is_polar": false, "nearest_neighbours_Å": {"Pt–B": 2.16, "Y–Pt": 2.9}, "neighbours": {"Y": "12 Pt (6 at 2.90, 3 at 3.03 and 3 at 3.04 Å) [cuboctahedron]", "Pt": "1 B at 2.16 Å, 6 Pt (2 at 2.87, 2 at 2.89 and 2 at 2.93 Å) and 4 Y (2 at 2.90, 1 at 3.03 and 1 at 3.04 Å)", "B": "6 Pt at 2.16 Å [BPt₆ octahedron, angles 85 to 95°]"}, "lowest_mixture_of_other_formulas": [{"formula": "YPt3B", "space_group": "P4mm", "share_of_atoms": 0.556, "formation_energy_eV_per_atom": -1.007, "structure_is_by_analogy": true}, {"formula": "YPt3", "space_group": "Pm-3m", "share_of_atoms": 0.444, "formation_energy_eV_per_atom": -1.057, "structure_is_from": "the Materials Project"}], "energy_above_that_mixture_meV_per_atom": -21}, "notes_on_the_results": {"notes": ["DFT reaches this structure both by itself and after a learned potential has taken the relaxation's first steps. No distortion of lower symmetry was looked for, except any that an order of spins or orbitals brings, so the crystal may be unstable against one.", "Learned potentials relaxed some other structures of this formula and put them higher, and DFT didn't calculate them. The nearest is in space group P4/mmm, and is estimated to lie about 75 meV per atom higher.", "The relaxed crystal is itself among the listed phases, one from Alexandria.", "No lower state came from starting with parallel spins."]}, "run_times": {"relaxation_and_ground_state": ["The learned potential PET-MAD, first guess at the structure, which DFT may not use (9 atoms): 15 s on 4 vCPUs (AMD EPYC).", "Our DFT code, r²SCAN single point, 2 runs (9 atoms, 4×4×4 k-mesh, spin-polarised): 9 to 10 s each on 4 vCPUs (AMD EPYC).", "Our DFT code, r²SCAN relaxation (9 atoms, 320 k-points, 7 steps): 15 s on 16 vCPUs (AMD EPYC).", "Our DFT code, r²SCAN relaxation (9 atoms, 100 k-points, 4 steps): 10 s on 4 vCPUs (AMD EPYC).", "Our DFT code, r²SCAN relaxation (9 atoms, 9×9×9 k-mesh, 4 steps): 7 s on 16 vCPUs (AMD EPYC).", "Our DFT code, r²SCAN single point, 4 runs (9 atoms): from 7 s (6×6×6 k-mesh, light settings) to 18 s (9×9×9 k-mesh) on 4 vCPUs (AMD EPYC), summing to 47 s.", "Our DFT code, r²SCAN single point with band energies (9 atoms, 7×7×7 k-mesh, bands at 189 k-points): 10 s on 16 vCPUs (AMD EPYC).", "Our DFT code, r²SCAN single point with density of states (9 atoms, 5×5×5 k-mesh, 10×10×10 k-mesh for the density of states): 14 s on 4 vCPUs (AMD EPYC).", "Our DFT code, r²SCAN+SOC single point with density of states (9 atoms, 5×5×5 k-mesh, 10×10×10 k-mesh for the density of states): 20 s on 16 vCPUs (AMD EPYC).", "Together these used 21 vCPU-minutes."]}}